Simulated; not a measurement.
{"formula": "CsRb2Ag3P2", "space_group": "R-3m", "property": "effective masses", "method": {"name": "r²SCAN+rVV10 without spin–orbit coupling or phonons, as the bare bands' conductivity masses, averaged over each edge's carriers at 300 K", "program": "The DFT code and BoltzTraP2 26.3.1", "known_error": "In our tests against HSE06 with spin–orbit coupling, r²SCAN's mean masses were 8% off for the electrons of 12 semiconductors and 13% off for the holes of nine, which were mostly too light."}, "notes": ["A carrier's mass is the harmonic mean over directions.", "The distance to the next band is the least at one k-point, among the states within 0.1 eV of the edge.", "Spin–orbit coupling splits a degenerate valence top, and can make the holes' density-of-states mass lighter.", "Coordinates of k are in the reciprocal axes of the conventional cell.", "The remaining notes are on the crystal's structure and ground state.", "The gap in r²SCAN+rVV10 is typically 20 to 30% too narrow, by our tests."], "values": {"electron_mass_mₑ": 0.36, "electron_masses_by_direction_mₑ": {"in the ab plane": 0.3, "along c": 0.56}, "electron_density_of_states_mass_mₑ": 0.36, "effective_density_of_conduction_states_at_300_K_per_cm3": 5.4e+18, "conduction_bottom_at": "zone-boundary point k = (0, 0, 1.5)", "distance_to_the_next_conduction_band_eV": 0.52, "hole_mass_mₑ": 0.91, "hole_masses_by_direction_mₑ": {"in the ab plane": 0.8, "along c": 1.3}, "hole_density_of_states_mass_mₑ": 1.8, "effective_density_of_valence_states_at_300_K_per_cm3": 6.3e+19, "valence_top_at": "zone-boundary point k = (0, 0, 1.5)", "distance_to_the_next_valence_band_eV": 0.0}, "structure": {"cell": {"a": 6.092, "c": 21.29}, "sites": [["Cs", "3a", 0, 0, 0], ["Rb", "6c", 0, 0, 0.4073], ["Ag", "9d", 0.5, 0, 0.5], ["P", "6c", 0, 0, 0.2467]], "relaxed_in": "r²SCAN+rVV10", "starting_structure": "a calculated one, made by putting other elements into a structure from the Materials Project or the Crystallography Open Database and relaxing it with the learned potential PET-OMat"}, "ground_state": {"method": "r²SCAN+rVV10", "program": "dft", "energy_above_hull_meV_per_atom": 0, "magnetic_order": "none"}, "notes_on_the_results": {"notes": ["Two bands meet at the valence top, to within 5 meV."]}, "run_times": {"this_property": ["r²SCAN+rVV10 single point with band energies, 2 runs (8 atoms, 50 k-points): 6 s (bands at 32 k-points) and 12 s (bands at 79 k-points) on 4 vCPUs (Intel Xeon).", "r²SCAN+rVV10 single point with band energies, 4 runs (8 atoms, 50 k-points): from 7 s (bands at 259 k-points) to 28 s (bands at 320 k-points) on 16 vCPUs, summing to 54 s.", "BoltzTraP2, band interpolation and Boltzmann transport (8 atoms, 3 bands, 534 irreducible k-points): 18 s on 4 vCPUs (Intel Xeon).", "Together these used 17 vCPU-minutes."]}}